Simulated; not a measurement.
{"material": "amorphous Sb₄₄Se₅₆", "family": "selector and phase-change alloys", "design": {"base": "Se", "second": "Sb", "second_percent": 44, "third": null, "third_percent": 0, "fourth": null, "fourth_percent": 0}, "nominal_atomic_percent": {"Sb": 44.0, "Se": 56.0}, "method": "One cell of this glass, which learned potentials quenched from the melt and DFT then relaxed. One cell's values scatter about the glass's. The melts were cooled under a load, which was chosen to bring six trial glasses near their measured densities. So fast a quench leaves more disorder than a real glass has, and the composition may really crystallise or unmix. VASP then calculated the cells in r²SCAN+rVV10 at one k-point, without spin. A cell counts as relaxed if no force is over 0.15 eV/Å. A learned potential proposes how the ions follow a strain or a field, and directions in which it slides are pinned. That can leave one cell's modulus a fifth too high. The moduli are Voigt's averages, an upper bound. Neighbours are counted within 0.4 Å of the sum of their covalent radii but not across four-membered rings, and their means are over the atoms. The mean bond length averages each kind of bond's median. The formation energy is from the elements' crystals and molecules, whose runs had their own cutoff and k-meshes, with no correction. The electrons' responses are plain r²SCAN's. The spectrum is of independent electrons on a finer mesh, with the empty bands raised by HSE06's shift. Tauc's line is fitted where α is 100,000 to 400,000 per cm. The index is at 1550 nm, from that spectrum alone. The index leaves out the defects' absorption, below the Tauc gap or under 0.25 eV in r²SCAN. A nearly gapless cell's index can be a fifth from the others'.", "check_against_measurements": {"summary": "Against measurements on chalcogenide films and glasses, this method's mean error, and its root-mean-square error in a change, were: density 3% low and 4% (32 cases, and 1 with no value); Young's modulus 14% low and 20% (32 cases); index 7% high and 11% (18 cases); dielectric constant κ 4% high and 24% (8 cases, and 2 with no value); Tauc gap 22% low and 29% (27 cases). Over amorphous materials of all sorts, they were 1% high and 2% for 50 bond lengths, and 1% high and 13% for 53 coordination numbers. Between like materials the Tauc gap did no better than predicting no change. There were too few cases to judge dielectric constant κ. No formation energy or thermal conductivity was compared.", "properties": {"density": {"bar": "met", "least_change_taken_as_resolved": "10%"}, "Young's modulus": {"bar": "missed, with an error in a change of 20%, against a bar of 13% and 44% for predicting no change", "least_change_taken_as_resolved": "22%"}, "refractive index": {"bar": "missed, with an error in a change of 11%, against a bar of 3.5% and 22% for predicting no change", "least_change_taken_as_resolved": "13%"}, "mean bond length": {"bar": "missed, with an error in a change of 2.7% among films, against a bar of 2% and 22% for predicting no change", "least_change_taken_as_resolved": "4%"}, "mean coordination number": {"bar": "missed, with an error in a change of 13% (15% among films), against a bar of 10% and 69% for predicting no change", "least_change_taken_as_resolved": "17%"}}, "failed": {"Tauc gap, between like materials": "an error in a change of 29%, against a bar of 9% and 24% for predicting no change"}}, "atoms_in_the_cell": {"Sb": 44, "Se": 56}, "density_g_per_cm3": 5.31, "youngs_modulus_gpa": 19.143, "mean_coordination": 2.56, "mean_bond_length_angstrom": 2.667, "formation_energy_ev_per_atom": -0.167, "static_dielectric_constant": 30.29, "refractive_index": 3.491, "tauc_gap_ev": 1.187, "bulk_modulus_gpa": 18.516, "shear_modulus_gpa": 7.209, "electronic_dielectric_constant": 11.346, "hse06_gap_between_levels_at_gamma_ev": 1.328, "failures": [], "structure_from_the_learned_potential": {"cubic_cell_side_angstrom": 14.475, "positions_angstrom": {"Sb": [[1.869, 4.157, 14.369], [4.713, 12.516, 9.189], [12.16, 7.618, 12.793], [10.388, 0.463, 11.429], [1.703, 11.179, 11.436], [5.724, 9.804, 2.606], [0.197, 9.481, 6.249], [9.076, 7.329, 5.157], [1.085, 14.173, 7.841], [4.654, 5.826, 5.272], [5.859, 8.398, 11.304], [14.146, 2.735, 1.274], [0.254, 14.276, 3.61], [2.996, 5.895, 2.843], [2.721, 11.959, 1.453], [12.243, 7.457, 9.091], [13.497, 11.1, 8.364], [12.041, 6.395, 3.109], [12.881, 11.748, 13.366], [1.869, 7.043, 11.548], [1.896, 3.472, 10.37], [8.169, 1.222, 4.526], [4.576, 2.329, 7.11], [10.207, 10.575, 3.052], [3.621, 12.19, 5.275], [8.359, 9.079, 14.179], [9.732, 5.101, 12.122], [3.263, 8.304, 6.004], [13.648, 4.172, 8.074], [7.595, 12.926, 4.999], [5.729, 9.748, 8.75], [10.088, 3.355, 1.434], [5.173, 1.842, 1.739], [2.33, 0.219, 12.476], [7.6, 5.797, 1.768], [2.485, 3.192, 3.865], [6.917, 14.146, 12.911], [9.597, 12.914, 7.046], [14.004, 8.392, 2.513], [8.004, 4.514, 7.623], [10.17, 11.111, 10.38], [11.629, 1.663, 6.666], [6.738, 2.938, 11.505], [10.677, 14.258, 0.792]], "Se": [[1.576, 0.652, 1.551], [11.629, 9.624, 14.333], [8.137, 11.986, 9.014], [3.547, 8.307, 8.574], [0.369, 13.489, 11.169], [14.377, 3.208, 3.839], [11.755, 13.093, 9.936], [2.62, 4.045, 6.373], [9.322, 1.033, 7.678], [5.285, 4.438, 1.447], [5.578, 4.275, 8.574], [9.478, 12.827, 12.653], [0.971, 11.752, 3.342], [3.842, 12.448, 12.233], [7.085, 10.433, 12.307], [9.943, 7.57, 11.302], [11.389, 1.526, 2.691], [0.777, 6.761, 4.096], [8.281, 11.173, 1.266], [13.031, 1.72, 8.875], [12.216, 4.96, 0.924], [13.365, 8.99, 10.95], [6.711, 7.173, 3.916], [10.143, 13.1, 3.819], [5.231, 9.924, 5.512], [7.638, 1.04, 1.921], [2.342, 11.836, 8.197], [6.119, 7.993, 0.558], [9.88, 7.673, 2.27], [0.003, 7.308, 7.676], [9.079, 4.275, 3.607], [8.401, 1.837, 13.237], [4.796, 12.789, 2.963], [12.617, 12.613, 1.345], [11.373, 4.289, 6.755], [9.045, 3.655, 9.991], [3.535, 8.815, 12.508], [11.201, 10.047, 7.934], [6.011, 2.77, 4.981], [0.795, 6.488, 13.918], [3.226, 9.433, 1.935], [0.544, 2.805, 12.499], [3.603, 5.082, 11.479], [3.385, 1.348, 10.317], [12.084, 0.998, 13.368], [8.804, 9.911, 5.196], [12.636, 9.303, 4.613], [2.198, 0.317, 5.414], [7.408, 5.377, 13.025], [13.116, 5.214, 10.375], [0.705, 10.603, 13.83], [6.876, 0.396, 10.44], [5.405, 13.501, 6.73], [4.872, 1.588, 13.608], [8.033, 7.076, 7.721], [13.575, 13.049, 6.581]]}}, "structure_relaxed_by_dft": {"cubic_cell_side_angstrom": 14.515, "positions_angstrom": {"Sb": [[1.958, 4.152, 14.32], [4.62, 12.614, 9.192], [12.12, 7.597, 12.926], [10.358, 0.446, 11.462], [1.729, 11.159, 11.475], [5.839, 9.938, 2.682], [0.179, 9.471, 6.368], [9.152, 7.377, 5.212], [1.11, 14.188, 7.787], [4.75, 5.955, 5.296], [5.715, 8.441, 11.302], [14.259, 2.663, 1.304], [0.226, 14.213, 3.642], [3.033, 5.94, 2.915], [2.747, 11.92, 1.497], [12.201, 7.478, 9.206], [13.553, 11.143, 8.426], [12.001, 6.397, 3.122], [12.921, 11.753, 13.419], [1.767, 7.064, 11.595], [1.824, 3.456, 10.372], [8.173, 1.278, 4.545], [4.685, 2.394, 7.193], [10.288, 10.607, 3.009], [3.723, 12.247, 5.282], [8.375, 9.226, 14.165], [9.603, 5.103, 12.207], [3.341, 8.469, 5.801], [13.68, 4.171, 8.132], [7.671, 12.979, 4.982], [5.604, 9.798, 8.779], [10.198, 3.362, 1.378], [5.188, 1.913, 1.626], [2.324, 0.194, 12.468], [7.711, 5.849, 1.719], [2.582, 3.225, 3.902], [6.933, 14.179, 12.899], [9.62, 12.954, 7.095], [14.066, 8.368, 2.643], [8.052, 4.566, 7.657], [10.167, 11.085, 10.383], [11.61, 1.65, 6.691], [6.711, 2.924, 11.456], [10.7, 14.283, 0.823]], "Se": [[1.497, 0.503, 1.53], [11.723, 9.636, 14.465], [8.143, 11.876, 8.949], [3.417, 8.422, 8.459], [0.375, 13.475, 11.189], [14.515, 3.183, 3.852], [11.727, 13.089, 9.971], [2.687, 4.018, 6.43], [9.306, 1.031, 7.73], [5.323, 4.505, 1.574], [5.643, 4.394, 8.649], [9.425, 12.878, 12.716], [1.007, 11.72, 3.414], [3.854, 12.475, 12.259], [6.984, 10.474, 12.272], [9.889, 7.578, 11.444], [11.526, 1.541, 2.639], [0.821, 6.764, 4.254], [8.303, 11.282, 1.28], [13.088, 1.704, 8.872], [12.322, 4.971, 0.956], [13.349, 8.969, 11.076], [6.791, 7.197, 3.917], [10.187, 13.111, 3.836], [5.422, 10.041, 5.561], [7.647, 1.094, 1.938], [2.354, 11.817, 8.066], [6.228, 8.039, 0.567], [9.915, 7.701, 2.166], [14.421, 7.319, 7.795], [9.262, 4.351, 3.541], [8.39, 1.841, 13.216], [4.906, 12.793, 2.902], [12.632, 12.616, 1.361], [11.436, 4.275, 6.737], [9.119, 3.704, 9.983], [3.438, 8.821, 12.604], [11.251, 10.07, 8.021], [6.081, 2.84, 5.029], [0.764, 6.449, 13.976], [3.325, 9.412, 2.051], [0.524, 2.809, 12.561], [3.503, 5.086, 11.497], [3.362, 1.366, 10.295], [12.074, 0.962, 13.392], [8.927, 9.934, 5.197], [12.69, 9.366, 4.691], [2.198, 0.307, 5.378], [7.205, 5.317, 12.937], [13.064, 5.188, 10.434], [0.706, 10.586, 13.851], [6.873, 0.288, 10.407], [5.448, 13.605, 6.764], [4.869, 1.728, 13.545], [8.141, 7.16, 7.721], [13.568, 13.088, 6.617]]}}, "run_times": ["melt and quench on a learned NEP in LAMMPS, and an anneal on PET-MAD-S 1.6, 6 runs (100 atoms): 1,279 to 1,336 s each on 4 vCPUs (Intel Xeon).", "r²SCAN+rVV10 relaxation in VASP, 6 runs (100 atoms): 529 to 1,456 s each on 16 vCPUs (AMD EPYC, Intel Xeon).", "r²SCAN response to a field in VASP, 4 runs (100 atoms): 1,819 to 2,669 s each on 16 vCPUs (AMD EPYC, Intel Xeon).", "r²SCAN+rVV10 force constants in VASP, 4 runs (100 atoms): 430 to 772 s each on 16 vCPUs (AMD EPYC, Intel Xeon).", "r²SCAN+rVV10 elastic constants in VASP, 6 runs (100 atoms): 702 to 1,080 s each on 16 vCPUs (AMD EPYC, Intel Xeon).", "HSE06 levels in VASP, 4 runs (100 atoms): 176 to 412 s each on 16 vCPUs (AMD EPYC, Intel Xeon).", "r²SCAN optical spectrum in VASP, 4 runs (100 atoms): 327 to 624 s each on 16 vCPUs (AMD EPYC, Intel Xeon)."]}